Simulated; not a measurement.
{"formula": "AsSF", "space_group": "P2_1/m", "property": "point defect", "of": {"defect": "Cl on S's site"}, "method": {"name": "r²SCAN+rVV10 supercell at one k-point, searched from several starting structures in PBEsol, corrected for its size, and set against HSE06's band edges", "program": "VASP 6.6.1, with our DFT code for the band edges and the permittivity, and pydefect 0.10.1 for the correction"}, "notes": ["Charges from +1 to −1 were calculated, in a supercell of 48 atoms whose images lie 10.4 Å apart. There, at one mean-value k-point, away from Γ, VASP relaxed ten defect structures with PBEsol, and then, with r²SCAN+rVV10, the best at each charge that the defect held. A relaxation stops, often at its first step in the second functional, once it is predicted to gain under 4 meV more in the first or 8 meV in the second, and that gain is counted. One that runs out of steps may have up to 50 meV left. The size correction (after Kumagai and Oba) uses a static permittivity of 3.9 to 9.7 by axis.", "The remaining notes are on the crystal's structure and ground state.", "The gap in r²SCAN+rVV10 is typically 20 to 30% too narrow, by our tests."], "caution": "Some of these results are doubtful; see the notes after them.", "values": {"host_band_gap_eV": 3.45, "stable_charges": [1, 0, -1], "transition_levels": [{"charges": "+1/0", "above_valence_band_eV": 1.26, "below_conduction_band_eV": 2.19}, {"charges": "0/-1", "above_valence_band_eV": 2.15, "below_conduction_band_eV": 1.3}], "formation_energy_with_fermi_level_at_valence_band_top_eV": {"+1": -0.02, "0": 1.24, "-1": 3.39}, "formation_energy_with_fermi_level_in_mid_gap_eV": 1.24, "growth_for_these_energies": {"favours_the_defect": "most", "chemical_potentials_from_elements_at_0_K_eV": {"Cl": -1.2, "S": -0.21}, "in_equilibrium_with": ["the phases into which the crystal would decompose, in its place", "Cl₂ gas at 1000 K and 1 bar", "solid As₂S₃ from the Materials Project", "solid As₄S₄ from the Materials Project"]}, "unpaired_electrons": {"+1": 0, "0": 1, "-1": 0}, "capture_of_a_carrier": {"charge_before": -1, "captures": "hole", "zero_phonon_line_eV": 2.15, "relaxation_energy_eV": 0.75, "mean_phonon_energy_meV": 23, "huang_rhys_factor": 32.2, "classical_barrier_to_nonradiative_capture_eV": 0.65, "emission_peak_if_radiative_eV": 1.4, "emission_width_at_300_K_eV": 0.48}}, "structure": {"cell": {"a": 4.668, "b": 3.266, "c": 8.117, "beta": 92.7}, "sites": [["As", "2e", 0.2366, 0.25, 0.1702], ["S", "2e", 0.764, 0.25, 0.6393], ["F", "2e", 0.6166, 0.25, 0.1407]], "relaxed_in": "r²SCAN+rVV10", "starting_structure": "a calculated one from the Alexandria database"}, "ground_state": {"method": "r²SCAN+rVV10", "program": "our DFT code", "energy_above_hull_meV_per_atom": 54, "magnetic_order": "none"}, "notes_on_the_results": {"notes": ["Aligned by the mean electrostatic potential, HSE06's valence-band top lies 0.31 eV below r²SCAN+rVV10's, and its conduction-band bottom 0.32 eV above r²SCAN+rVV10's, whose gap is 2.82 eV with the supercell's settings. Unless it is said below, a deep level stays put while those edges move, so its depth changes by that edge's shift.", "At a charge of +1, it has 2 As at 2.38 Å, where S had 2 As at 2.25 Å, and lies 0.4 Å off the site. At a charge of 0, with one unpaired electron and 66% of the atoms' spin on one As, it has 1 As at 2.19 Å, where S had 2 As at 2.25 Å (of which 1 As is now 3.07 Å away), and lies 0.4 Å off the site. At a charge of −1, it has 1 As at 2.18 Å, where S had 2 As at 2.25 Å (of which 1 As is now 3.25 Å away), and lies 0.5 Å off the site.", "These energies put the crystal 54 meV per atom above its competing phases of other formulas, so it is taken as level with them, which narrows the chemical potentials' range or fixes them.", "At a charge of −1 the defect can capture a hole from the valence-band top, which frees 2.15 eV. The atoms then move, by 5.7 amu^½ Å in mass-weighted distance, and give 0.75 eV to phonons, so the emission peaks at 1.40 eV. Of that relaxation, 0.10 eV is the correction for the cell's size, mostly for the ions' polarisation beyond it. The motion and its forces are only those within the cell. By the forces that set off that motion, the phonons' mean energy is 23 meV, and so the Huang–Rhys factor is 32. That makes the band 0.31 eV wide at half its height in the cold, and 0.48 eV at 300 K. The two states' parabolas cross 0.65 eV up, which is the classical barrier to capture without light. Any error in HSE06's gap passes into these energies. Stiff modes rule the phonons' mean energy, so the Huang–Rhys factor is a lower bound. In our tests in GaN, this method's emission peaks were 0.15 to 0.9 eV too low.", "Cl₂ and F₂ are taken as no richer than at 1000 K and 1 bar, and all else is at 0 K. With the Fermi level less than 0.02 eV above the valence-band top, or less than 0.06 eV below the conduction-band bottom, its energy is below zero, so it would form until it had pushed the Fermi level back. No growth is in equilibrium with so unstable a crystal. Its own atoms' chemical potentials are on average 0.05 eV higher than those that are used, and one element's may be many times that, which would shift the formation energies, but not the levels.", "Only the nearest neighbours are listed, so longer bonds may be left out. HSE06 often makes so wide a gap too narrow, by a few tenths of an eV or, in the widest, by over 2 eV, so levels may lie further from one edge or both than is given, and one just inside the true gap may be missed. The edges' error also passes into the formation energies of charged states, and of those with a shallow or localised carrier.", "The remaining notes are on the crystal's structure and ground state.", "The crystal's relaxation began in space group P-1 with 6 atoms in the primitive cell, and ended within 0.03 Å of the higher symmetry of space group P2_1/m.", "Started from a learned potential's guess instead, DFT relaxes the crystal into another form, with space group C2/m and 20.57 Å³ per atom, which is 5 meV per atom lower."], "on_the_method": {"known_error": "Twenty donors' levels were 0.15 eV from measured ones on average, but the seven deeper than 0.1 eV were 0.4 off and the worst 1.4; formation energies were 0.5 eV off for Schottky and Frenkel pairs, nearly all in halides, and a like calculation of neutral oxygen vacancies was 0.8 eV off."}}, "run_times": {"this_property": ["Our DFT code, r²SCAN single point, 2 runs (6 atoms): 9 s (80 k-points) and 17 s (324 k-points) on 4 vCPUs (AMD EPYC).", "Our DFT code, r²SCAN single point with band energies, 3 runs (6 atoms, 80 k-points): from 10 s (bands at 75 k-points) to 12 s (bands at 60 k-points) on 4 vCPUs (AMD EPYC), summing to 33 s.", "Our DFT code, HSE06 single point with band energies (6 atoms, 80 k-points, bands at 6 k-points): 47 s on 16 vCPUs (AMD EPYC).", "Our DFT code, r²SCAN single point with band energies (6 atoms, 144 k-points, bands at 4 k-points): 13 s on 4 vCPUs (Intel Xeon).", "Our DFT code, r²SCAN DFPT Γ-point phonons, permittivity and Born charges with their ground state (6 atoms, 120 k-points, further k-points of its own for the field's response): 19 s on 16 vCPUs (AMD EPYC).", "pydefect, finite-size charge corrections, 10 runs: 1 to 2 s each on 4 vCPUs (AMD EPYC), summing to 16 s.", "Its runs, timed or not, include those on the perfect crystal, and any on an element, but not those behind its hull of competing phases."]}}